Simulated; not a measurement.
{"property": "capture of carriers at a defect's level", "host": "diamond", "formula": "C", "space_group": "Fd-3m", "defect": "O on a site of C next to S on a site of C", "symbol": "O_C–S_C", "level": "(+1/0)", "method": "Every value is calculated by DFT, and not measured, in our plane-wave PAW DFT code. Each is under its method's name: the screened hybrid HSE06; DD-r²SCAN, which is r²SCAN with a share of 1/ε∞ = 0.173 of unscreened exact exchange; the middle-range hybrid HISS; or plain r²SCAN, whose gap is too narrow. The cell has 216 sites, on r²SCAN's lattice, with a shifted 2×2×2 k-mesh and smooth cutoffs centred on 510 eV (HSE06 and HISS) and 540 eV (DD-r²SCAN and r²SCAN). Each charge's start came from a search of many sites, shapes and spins in r²SCAN and HSE06, on an earlier build. HSE06 relaxed those starts. To find two states that a downhill path joins, one charge's structure is then given the other charge and relaxed. Each method relaxed both states at those spins, and followed each along the line through the minima, with closed shells kept unpolarised. Lower electronic states were searched for at both minima's structures, and not at the other points. The points take a looser SCF tolerance than the default, which moved a test's energy by under 0.2 meV. Where the carrier leaves its orbital on the defect, the difference of the two curves is extended as a straight line. Levels have Kumagai and Oba's correction (Phys. Rev. B 89, 195205), and count from that method's own band edges. Cross-sections follow Alkauskas, Yan and Van de Walle (Phys. Rev. B 90, 075202), on each method's anharmonic curves. All take HSE06's electron–phonon coupling with the bands within 26 meV of the edge, uncorrected for the cell's charge, and a point charge's Sommerfeld factor at HSE06's harmonic mean mass. That analysis is by our own code. There is no spin–orbit coupling, dispersion term, vibrational entropy or narrowing of the gap by vibrations.", "lab_check": {"result": "This kind missed most of the marks that were set before it was compared with measurements. Only its levels passed. The figures are HSE06's, mostly for Si, Ge and GaN, and no gate oxide or silicon nitride was checked.", "levels": "Passed in HSE06 and DD-r²SCAN, and missed in the other two. 55 of 57 were found, and missed by 0.13 eV on average (10% of the gap), and by up to 0.67. DD-r²SCAN's missed by 0.13, HISS's by 0.18 and r²SCAN's by 0.28. Differences within a host missed by 0.14 eV, which is 90% of their mean size, though those over 0.2 eV had the right sign in 93% of pairs. The only three in oxides (Ga₂O₃ and ZnO) were all about 0.4 eV too shallow (34 to 71% of their depth). HSE06's gaps of GaN and AlN are 8% too narrow, and the other hybrids' 5 to 16% too wide. Oxides' gaps may be further off.", "relaxation_energies": "Missed. 20 were too large by 0.17 eV on average (53% of the measured mean), as an offset and not a factor, and the other hybrids' were larger still. In GaN about 0.07 eV of that comes from how the measured ones are defined. Changes within a host were good to 28%, and those over 0.1 eV had the right sign in 96% of pairs. Ten phonon energies were 37% too low, largely as they leave out the ions beyond the cell.", "light": "Missed. All 16 energies were too low, by 0.45 eV on average (17%; DD-r²SCAN's missed by 12% and HISS's by 11%) and by up to 1.3 in ZnO, though changes over 0.2 eV within a host all had the right sign. Ten widths in GaN were within 11% on average, but their order was unreliable.", "cross_sections": "Missed badly. 30 of 44 got a value. The 16 that release under three times their relaxation energy were off by a median factor of 10, and by up to 10⁵. The other 14 were off by a median factor of about 6,000, and by up to 10¹⁰ or more, nearly all too low, as were all 7 at attractive centres.", "barriers": "Missed. The cross-sections' own had a value for only 11, which missed by 0.02 eV on average, or as much as their size. Of the 16 classical barriers on the curves, 8 were under 0.1 eV, and the rest were 0.12 to 2.3 eV. So a high barrier or a small cross-section here doesn't show that the real capture is slow."}, "known_error": "A random sample, of 69 levels of 25 defects, was repeated in HSE06 in a cell about twice as large, at one k-point. In gaps over 2 eV the levels moved by 0.3% of the gap on average, the relaxation energies by 1.5% of their mean and the barriers by 5% of theirs. In narrower gaps those were 1.3%, 7% and 27%, the last mostly in a few cases. Cross-sections typically moved under twofold, but at worst by over 10⁵ (in Ge). By the later, fuller set of those repeats, about one in nine distances between the minima, and one in seven Huang–Rhys factors, moved by 10% or more. Searching 26 crossings in all coordinates changed their barriers by about 20% of their mean, and lowered 5 by over 0.1 eV. In a small cell, VASP's HSE06 repeated 172 sums of the two relaxation energies to 0.3% of their mean in the wider gaps, and to 0.5% in the narrower. In one more it ended in another electronic state, and was 55% higher. A barrier that rests on an extended curve is rough. Searching 61 defects again, with three times the random moves, found a lower state at 7 of their 183 stable charges (4%).", "definitions": "Q is the mass-weighted distance along the straight line from the higher charge's minimum (x = 0) to the lower's (x = 1). A charge's relaxation energy is its energy at the other's structure above its own minimum. Its phonon energy is from the cell's curvature along Q about that minimum, and its Huang–Rhys factor counts the phonons in its relaxation. A barrier on the curves is the least classical energy at which the two states meet, with the carrier at its band's edge. Tunnelling or a crossing off the line can make a real activation energy far lower, and a repulsive centre's field adds to it. Marcus's is (released − λ)²/4λ, for the mean relaxation energy λ, where the two are within twofold. A capture is inverted if it releases more than the final charge's relaxation energy. Light's energies are vertical ones, between the level and that band's edge. They're given where they lie in the gap and both charges keep the carrier on the defect, and don't show that it glows. A width is at half height, for a Gaussian. It takes one vibration along the line for all those in the cell, and so is narrower than they would give wherever soft and stiff ones both take part. A cross-section is for direct capture by many phonons alone, into one final structure, and is the coefficient over √(3kT/m), with the density-of-states mass. It leaves out capture through excited or hydrogen-like states, other vibrations, Auger capture and light, so a real one can be far larger. The carrier is taken to be in its band, though many oxides trap holes by themselves. A host's atom between the sites, with an empty site beside it, has sometimes just swung aside by about 1 Å, with its bonds whole. A small v is a vacancy.", "notes_with_values_in_HSE06_unless_they_name_another_method": ["Some of these results are doubtful; see the notes after them."], "band_gap_eV": {"HSE06": 5.3, "DD-r²SCAN": 5.59, "HISS": 6.02, "r²SCAN": 4.36}, "level_above_valence_band_eV": {"HSE06": 3.03, "DD-r²SCAN": 3.27, "HISS": 3.62, "r²SCAN": 2.5}, "distance_between_the_minima_u½Å": {"HSE06": 1.11, "DD-r²SCAN": 1.09, "HISS": 1.03, "r²SCAN": 1.1}, "longest_move_of_an_atom_Å": {"HSE06": 0.13, "DD-r²SCAN": 0.13, "HISS": 0.13, "r²SCAN": 0.13}, "states": [{"charge": 1, "net_spin_μB": 1, "structure_in_HSE06": "One O lies 0.61 Å from a 4-fold site of C, with 2 C at 1.38 Å. One S lies on a 4-fold site of C, with 3 C at 1.68 to 1.72 Å and 1 O at 2.13 Å. Those two atoms are 2.13 Å apart.", "relaxation_energy_eV": {"HSE06": 0.47, "DD-r²SCAN": 0.47, "HISS": 0.45, "r²SCAN": 0.44}, "phonon_energy_meV": {"HSE06": 56, "DD-r²SCAN": 58, "HISS": 60, "r²SCAN": 56}, "Huang_Rhys_factor": {"HSE06": 8.3, "DD-r²SCAN": 8.1, "HISS": 7.6, "r²SCAN": 8.0}}, {"charge": 0, "net_spin_μB": 0, "structure_in_HSE06": "One O lies 0.74 Å from a 4-fold site of C, with 2 C at 1.35 Å. One S lies on a 4-fold site of C, with 3 C at 1.70 to 1.77 Å and 1 O at 2.11 Å. Those two atoms are 2.11 Å apart.", "relaxation_energy_eV": {"HSE06": 0.37, "DD-r²SCAN": 0.38, "HISS": 0.38, "r²SCAN": 0.36}, "phonon_energy_meV": {"HSE06": 53, "DD-r²SCAN": 54, "HISS": 56, "r²SCAN": 52}, "Huang_Rhys_factor": {"HSE06": 7.1, "DD-r²SCAN": 7.0, "HISS": 6.7, "r²SCAN": 6.8}}], "electron_capture": {"reaction": "O_C–S_C(+1) + e⁻ → O_C–S_C(0)", "centre": "attractive", "energy_released_eV": {"HSE06": 2.27, "DD-r²SCAN": 2.31, "HISS": 2.4, "r²SCAN": 1.86}, "barrier_on_the_curves_eV": {"HSE06": "not found, as the level stops moving", "DD-r²SCAN": "not found, as the level stops moving", "HISS": "over 2.5", "r²SCAN": "not found, as the level stops moving"}, "Marcus's_barrier_eV": {"HSE06": 2.03, "DD-r²SCAN": 2.12, "HISS": 2.38, "r²SCAN": 1.33}, "emitted_light_eV": {"HSE06": 1.89, "DD-r²SCAN": 1.94, "HISS": 2.02, "r²SCAN": 1.5}, "its_width_at_0_K_eV": {"HSE06": 0.29, "DD-r²SCAN": 0.29, "HISS": 0.31, "r²SCAN": 0.28}, "absorbed_light_that_frees_the_carrier_eV": {"HSE06": 2.73, "DD-r²SCAN": 2.78, "HISS": 2.85, "r²SCAN": 2.3}, "doubts_on_the_cross_section": "An attractive centre often captures much faster through its hydrogen-like states.", "direct_multiphonon_cross_section_at_300_K_cm²": {"HISS": "under 1e-24"}, "in_HSE06": {"coupling_eV_per_u½Å": 0.1, "coupling_taken_at": "O_C–S_C(0)", "Sommerfeld_factor_at_300_K": 17.0}}, "hole_capture": {"reaction": "O_C–S_C(0) + h⁺ → O_C–S_C(+1)", "centre": "neutral", "energy_released_eV": {"HSE06": 3.03, "DD-r²SCAN": 3.27, "HISS": 3.62, "r²SCAN": 2.5}, "barrier_rests_on_an_extended_curve_in": "HSE06, DD-r²SCAN, HISS and r²SCAN", "barrier_on_the_curves_eV": {"HSE06": "over 2.5", "DD-r²SCAN": "over 2.5", "HISS": "over 2.5", "r²SCAN": "over 2.5"}, "Marcus's_barrier_eV": {"HSE06": "over 2.5", "DD-r²SCAN": "over 2.5", "HISS": "over 2.5", "r²SCAN": "over 2.5"}, "emitted_light_eV": {"HSE06": 2.57, "DD-r²SCAN": 2.81, "HISS": 3.17, "r²SCAN": 2.06}, "its_width_at_0_K_eV": {"HSE06": 0.39, "DD-r²SCAN": 0.39, "HISS": 0.4, "r²SCAN": 0.38}, "absorbed_light_that_frees_the_carrier_eV": {"HSE06": 3.4, "DD-r²SCAN": 3.65, "HISS": 4.0, "r²SCAN": 2.86}, "doubts_on_the_cross_section": "In HSE06 the capture releases over three times its relaxation energy, where one vibration gives far too little, and other routes usually take over.", "direct_multiphonon_cross_section_at_300_K_cm²": {"HSE06": "under 1e-24", "DD-r²SCAN": "under 1e-24", "HISS": "under 1e-24", "r²SCAN": "under 1e-24"}, "in_HSE06": {"coupling_eV_per_u½Å": 0.055, "coupling_taken_at": "O_C–S_C(+1)", "Sommerfeld_factor_at_300_K": 1.0}}, "agreement_between_methods": {"the_level_lies": {"in the gap's upper half": "HSE06, DD-r²SCAN, HISS and r²SCAN"}, "the_electron's_capture_is": {"inverted": "HSE06, DD-r²SCAN, HISS and r²SCAN"}, "the_hole's_capture_is": {"inverted": "HSE06, DD-r²SCAN, HISS and r²SCAN"}, "range_of_λ_among_the_hybrids_as_percent_of_its_mean": 2}, "atoms_in_HSE06": {"orbital_that_takes_the_carrier": "By Löwdin's projections at x = 0.5 and one k-point, which can make like atoms differ, it has 58% on C6 (mostly p), 6% on S1 (mostly p) and 6% on O1 (mostly p), and 5% on the half of the atoms that is furthest from the defect.", "bonds_and_near_distances_that_change_most_Å_from_+1_to_0": ["C5–S1 1.717 → 1.774", "C6–C7 1.502 → 1.539", "C1–O1 1.384 → 1.351", "C2–O1 1.384 → 1.351", "C1–C9 1.595 → 1.613", "C2–C8 1.595 → 1.613"], "columns": "atom | place at x = 0, in Å from the defect's middle | move to x = 1, in Å | moments at x = 0 and 1, in μB", "nearest_atoms": ["O1 | -0.53 0.53 -0.75 | -0.01 0.01 -0.13 | 0.10 0.00", "S1 | 0.53 -0.53 0.75 | -0.08 0.08 -0.06 | 0.03 0.00", "C1 | -1.26 -0.53 -1.25 | 0.01 -0.01 -0.03 | 0.01 0.00", "C2 | 0.53 1.26 -1.25 | 0.01 -0.01 -0.03 | 0.01 0.00", "C3 | 1.55 0.40 1.71 | -0.03 0.01 -0.02 | 0.00 0.00", "C4 | -0.40 -1.55 1.71 | -0.01 0.03 -0.02 | 0.00 0.00", "C5 | 1.52 -1.52 -0.25 | 0.00 0.00 0.02 | 0.01 0.00", "C6 | -1.38 1.38 0.87 | 0.08 -0.08 0.02 | 0.51 0.00", "C7 | -2.14 2.14 -0.18 | 0.04 -0.04 0.03 | 0.02 0.00", "C8 | 1.40 2.09 -0.20 | -0.01 0.00 0.00 | 0.00 0.00", "C9 | -2.09 -1.40 -0.20 | 0.00 0.01 0.00 | 0.00 0.00"]}, "curves_in_HSE06": {"columns": "x | Q in u½Å | the cell's energy in eV above its own minimum, of O_C–S_C(+1) | of O_C–S_C(0). Brackets mark a point that the curve leaves out, as one charge's electrons are changing their state there or before it, and a dash one that wasn't obtained.", "points": ["-2.38 | -2.64 | 2.596 | 3.684", "-1.74 | -1.93 | 1.398 | 2.438", "-1.13 | -1.26 | 0.598 | 1.525", "-0.55 | -0.61 | 0.139 | 0.844", "0.00 | 0.00 | 0.000 | 0.374", "0.25 | 0.28 | 0.029 | 0.216", "0.50 | 0.56 | 0.117 | 0.098", "0.75 | 0.83 | 0.263 | 0.025", "1.00 | 1.11 | 0.465 | 0.000", "1.59 | 1.77 | 1.158 | 0.150", "2.18 | 2.42 | 2.090 | 0.610", "2.77 | 3.08 | 3.228 | 1.406", "3.39 | 3.77 | (4.625) | 2.607"]}, "host_crystal": {"primitive_cell_Å": ["0.0000 1.7799 -1.7799", "-1.7799 -1.7799 0.0000", "0.0000 1.7799 1.7799"], "supercell_matrix": [[-3, 0, 3], [-3, 0, -3], [-3, -6, -3]], "nearest_image_Å": 10.7, "means_over_directions_in_r²SCAN": {"optical_permittivity": 5.78, "static_permittivity": 5.78}, "masses_of_one_band_and_valley_in_HSE06": {"electron": {"density_of_states": 0.48, "harmonic_mean": 0.37}, "hole": {"density_of_states": 0.61, "harmonic_mean": 0.33}}}, "notes_on_the_results": {"notes_with_values_in_HSE06_unless_they_name_another_method": ["This O_C–S_C(0) lies 1.16 eV above the lowest that was found at that charge, and so is metastable. The level between the two charges' lowest states is at 1.87 eV from the valence band's edge.", "In HSE06, DD-r²SCAN and r²SCAN the level stops moving along the line before it reaches the conduction band. An excited state, which an extended curve may follow, or other motions could still take it there, so this doesn't show that electrons are captured slowly."]}, "run_times": ["HSE06 relaxation and search for lower electronic states in our DFT code, 4 runs (216 atoms): 28 to 54 s each on one H100.", "HSE06 in our DFT code: both charges' relaxations, the points of both curves, and the searches for lower electronic states (216 atoms): 289 s on one H100.", "HSE06 relaxation of the perfect supercell, and band edges in the primitive cell, in our DFT code (216 atoms): 13 s on one H100.", "HSE06 electron–phonon couplings with the band edges in our DFT code (216 atoms): 155 s on one H100.", "DD-r²SCAN in our DFT code: both charges' relaxations, the points of both curves, and the searches for lower electronic states (216 atoms): 296 s on one H100.", "DD-r²SCAN relaxation of the perfect supercell, and band edges in the primitive cell, in our DFT code (216 atoms): 15 s on one H100.", "HISS in our DFT code: both charges' relaxations, the points of both curves, and the searches for lower electronic states (216 atoms): 419 s on one H100.", "HISS relaxation of the perfect supercell, and band edges in the primitive cell, in our DFT code (216 atoms): 24 s on one H100.", "r²SCAN in our DFT code: both charges' relaxations, the points of both curves, and the searches for lower electronic states (216 atoms): 1,393 s on 32 vCPUs (AMD EPYC 9755).", "r²SCAN relaxation of the perfect supercell, and band edges in the primitive cell, in our DFT code (216 atoms): 38 s on 32 vCPUs (Intel Xeon)."]}